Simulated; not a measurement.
{"formula": "TaNbO5", "space_group": "Pnma", "property": "spin–orbit splittings at the band edges", "method": {"name": "r²SCAN with spin–orbit coupling", "program": "dft", "known_error": "In our tests on 11 semiconductors with no atom heavier than tellurium, r²SCAN's split-off energies were typically 5% under the measured ones (in Carrier and Wei, arXiv:cond-mat/0403409), while its gaps are usually too narrow, and its spin splittings have had only one test against measurement (Sakano et al., arXiv:1205.3005)."}, "notes": ["The bands, and so the gap, were made self-consistent with spin–orbit coupling, with no atom moved.", "The crystal has an inversion, which with time reversal keeps every level twofold, so no band's spins are split.", "Coordinates of k are in the reciprocal axes of the conventional cell.", "The remaining notes are on the crystal's structure and ground state.", "Another structure of this formula, one from our own calculations in space group P-1, lies 87 meV per atom below the crystal.", "The gap in r²SCAN is typically 20 to 30% too narrow, by our tests."], "caution": "Some of these results are doubtful; see the notes after them.", "values": {"r²SCAN_gap_without_the_coupling_eV": 2.99, "r²SCAN_gap_with_the_coupling_eV": 2.97, "valence_top_at": "zone-boundary point k = (0.5, 0, 0.5)", "conduction_bottom_at": "Γ", "valence_spin_splitting_meV": 0, "valence_spin_splitting_coefficient_α_eV_Å": 0, "conduction_spin_splitting_meV": 0, "conduction_spin_splitting_coefficient_α_eV_Å": 0}, "structure": {"cell": {"a": 12.286, "b": 5.707, "c": 7.137}, "sites": [["Ta", "4c", 0.1552, 0.25, 0.4679], ["Nb", "4c", 0.4448, 0.25, 0.6501], ["O", "4a", 0, 0, 0], ["O", "4c", 0.0772, 0.25, 0.6899], ["O", "4c", 0.3037, 0.25, 0.5183], ["O", "8d", 0.1198, 0.511, 0.3323]], "relaxed_in": "r²SCAN", "starting_structure": "a calculated one from the Materials Project"}, "ground_state": {"method": "r²SCAN", "program": "dft", "energy_above_hull_meV_per_atom": 89, "magnetic_order": "none"}, "notes_on_the_results": {"notes": ["Without the coupling, the conduction edge at Γ has three levels within 166 meV. With it, the second pair of levels there lies 56 meV higher than the first, and the third 179 meV higher. The closest fit to one threefold level has a split-off energy of 56 meV. That doesn't count as a value, since unrelated levels can fit an energy so far under their spread by chance.", "Without the coupling, the valence edge isn't a threefold level that lies clear of the other bands, so it gets no split-off energy."]}, "run_times": {"this_property": ["r²SCAN+SOC single point with band energies (28 atoms, 16 k-points, with a search for the band edges over many further k-points): 25 s on 16 vCPUs (AMD EPYC)."]}}